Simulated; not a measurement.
{"formula": "Ba2LuCu3O6", "space_group": "P4/mmm", "property": "magnetic ground state among collinear orders", "method": {"name": "r²SCAN+U (U = 3 eV on Cu)", "program": "dft", "known_error": "It can choose the wrong order, or give one to a crystal that really has none, and on three antiferromagnets of divalent Cu in our tests, r²SCAN with a U made the strongest coupling 1.3 to 1.9 times the measured one. Its competing phases and elements may have used one too. Put on one zero, their energies agreed within 0.13 meV per atom in nine of ten, but about one magnetic run in fifty ended in another state."}, "notes": ["The moments are spins alone, and a site's is that within a sphere whose radius is about 0.4 of its atom's shortest bond.", "A label such as Cu2 counts that element's sites, in the structure's order.", "In our tests on ten oxides and oxychlorides of divalent Cu, the gap in r²SCAN with a U missed measured ones by 0.4 eV on average, and was from 1.0 too narrow to 0.4 too wide."], "caution": "Some of these results are doubtful; see the notes after them.", "structure": {"cell": {"a": 3.836, "c": 11.857}, "sites": [["Ba", "2g", 0, 0, 0.304], ["Lu", "1a", 0, 0, 0], ["Cu", "1d", 0.5, 0.5, 0.5], ["Cu", "2h", 0.5, 0.5, 0.1346], ["O", "2h", 0.5, 0.5, 0.3472], ["O", "4i", 0, 0.5, 0.1172]], "relaxed_in": "r²SCAN+U (U = 3 eV on Cu)", "starting_structure": "a measured one from the Crystallography Open Database"}, "values": {"magnetic_order": "antiferromagnetic", "kind_of_order_is_decided_in_this_method": true, "net_moment_μB_per_formula_unit": 0.0, "site_moments_μB": {"Cu2": [0.59, -0.59]}, "list_of_orders": [{"order": "the ground state's order (spins opposed in all of the Cu2–Cu2 pairs at 3.21 Å, all at 3.83 Å and all at 8.67 Å)", "energy_meV_per_magnetic_atom": -172}, {"order": "spins opposed in all of the Cu2–Cu2 pairs at 3.21 Å, all at 3.83 Å and none at 8.67 Å", "energy_meV_per_magnetic_atom": -172}, {"order": "spins opposed in none of the Cu2–Cu2 pairs at 3.21 Å, all at 3.83 Å and all at 8.67 Å", "energy_meV_per_magnetic_atom": -167}, {"order": "spins opposed in none of the Cu2–Cu2 pairs at 3.21 Å, all at 3.83 Å and none at 8.67 Å", "energy_meV_per_magnetic_atom": -167}, {"order": "parallel spins (0.4 μB on Cu)", "energy_meV_per_magnetic_atom": 0}]}, "ground_state": {"method": "r²SCAN+U", "program": "dft", "energy_above_hull_meV_per_atom": 4}, "notes_on_the_results": {"notes": ["By their coarse meshes of k-points, the list's energies can be several meV off.", "Spins are opposed in all of the Cu2–Cu2 pairs at 3.19 Å and in all at 3.84 Å. The spins form (112) layers 1.1 to 1.3 Å apart, two up and two down. The pairs that O bridges at over 140° are Cu–O–Cu at 3.84 Å (168°), all opposed.", "This is the lowest state found from 13 collinear starts. The list's distances and energies, per magnetic atom, are from rougher runs with fewer k-points, on the structure relaxed from parallel spins. With the two compared states relaxed and with the full k-points, this state lies 174 meV per magnetic atom below parallel spins. The list leaves out further states, from −86 up. In the list, the state at 0 is a metal. The atoms that count as magnetic here are 2/3 of the Cu.", "The electrons with a U may settle in several states, and this is the lowest that a search found in this cell."]}}